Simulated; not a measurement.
{"title": "PH₂C(CH₃)₃(g) → PHC(CH₃)₃* + H*, at facing atoms of two dimer rows (bare Si and bare Si) on Si(001)-2×1", "sort": "dissociative adsorption", "process": "epitaxy on Si from the vapour, or its doping, pretreatment or contamination", "equation": "PH₂C(CH₃)₃(g) → PHC(CH₃)₃* + H*", "surface": "Si(001)-2×1: rows of dimers, eight to a cell. It is clean. The site is facing atoms of two dimer rows (Si and Si), which are bare. In the equation, * marks a group on the surface.", "molecules": ["tert-butylphosphine"], "series": [{"series": "dissociative adsorption, as the reaction changes (crystal: Si; face: (001)-2×1; cover of the other sites: none; at facing atoms of two dimer rows (bare Si and bare Si))", "what_changes": "the reaction", "here": "PH₂C(CH₃)₃(g) → PHC(CH₃)₃* + H*"}, {"series": "dissociative adsorption, as the site changes (reaction: PH₂C(CH₃)₃(g) → PHC(CH₃)₃* + H*; crystal: Si; face: (001)-2×1; cover of the other sites: none)", "what_changes": "the site", "here": "at facing atoms of two dimer rows (bare Si and bare Si)"}], "method": {"slab": "The slab has 7 atomic layers, and was built at the bulk's r²SCAN+rVV10 lattice constants. Its lowest two layers are held, as is the underside's ending of H. The top's reconstruction and cover were chosen, and weren't tested against others. For this record DFT relaxed all but the 64 held atoms of the slab's 144 (Si₁₁₂H₃₂), in a periodic cell of 15.37 by 15.37 Å at 90° (2.36 nm²) that is 27.5 Å high.", "dft": "Plane-wave PAW DFT in our DFT code, with a cutoff of 510 eV (around which the plane waves fade out), the single k-point (0.25, 0.25), Gaussian smearing of 0.02 eV and a dipole correction. Each gas is one molecule in a box, at the same cutoff. Structures were converged on r²SCAN+rVV10's own forces, to 0.03 eV/Å unless a doubt says otherwise, by our optimiser, in which a learned potential only chooses the next point. Each energy is then a single point with a search for lower electronic states, magnetic ones included. The values in HSE06-D3(BJ), rev-vdW-DF2 and RPBE are such single points on r²SCAN+rVV10's structures, and not those methods' own minima or saddles. RPBE has no dispersion term, so can put a state that dispersion binds, as it does a large adsorbed molecule, far too high.", "search": "Paths were searched with the potential PET-MAD (PET-MAD-S 1.6, learned from r²SCAN without spin), with D3(BJ) added. From 2 choices of reacting atoms it relaxed 112 poses with the bonds half made, tried to climb from 16 of them to saddles, and drove the bonds from 10 other starts, and found 25 paths, repeats included. 3 of the lowest paths were then tried in DFT. The record gives one that runs downhill from the gas if there is one, and otherwise the lowest, preferring those without side reactions. Each saddle has a negative curvature in DFT, and was followed down on both sides. A lower path, or another reaction altogether, may exist. Any barrier between the gas and the path's start wasn't searched for in DFT.", "zero_point_terms": "They are harmonic, from the vibrations of 12 atoms at and around the reacting bonds, with all the others held. Each is for r²SCAN+rVV10's own states, and needn't suit a method whose value is between others. None is given for a value whose free molecule isn't wholly among those atoms.", "warnings": "The optimiser's points go through the program's interface for dynamics, which can warn of a trajectory's energy whenever the search jumps to an unrelated structure. A real change of electronic state at a given structure shows against its single point, and is then listed as a doubt."}, "known_errors": ["This sort of step missed our check against measurements. Against 3 measured activation energies of hydrides' and HCl's sticking on Si(001) and Ge(001), with zero-point terms added and the lowest of our mechanisms for each, r²SCAN+rVV10 was off by 0.33 eV on average (98% of their mean size), and too low in each. On the same structures the error was 0.26 eV (77%) in HSE06-D3(BJ), 0.21 eV (62%) in rev-vdW-DF2, 0.19 eV (57%) in RPBE. An apparent activation energy of sticking is only a rough measure of the saddle's energy from the gas.", "In 94 random steps of this kind, a second search with two to four times the tries found a path more than 0.1 eV lower, or one with no barrier, in 6, where barriers averaged 1.0 eV. Six slower ones hadn't ended, and neither search can find a mechanism that wasn't among its routes.", "On our structures, mostly of non-metals, VASP's single points repeated 133 of r²SCAN+rVV10's barriers to 0.008 eV on average (1% of their mean size), and 159 reaction energies to 0.012 eV (1%). A finer k-mesh moved such values by under 0.01 eV on average (under 1%), and by 0.17 eV at most.", "Energies are electronic ones, extrapolated to no smearing, with no zero-point, thermal or entropy terms and no spin–orbit coupling. They hold for this slab and coverage, and the slab's size wasn't varied for this case."], "doubts": ["Some of these results are doubtful; see the notes after them."], "reacting_bonds": {"site_and_mechanism": "PHC(CH₃)₃ goes to a surface Si atom and H to the other", "bonds_to_form": ["P145–Si10", "H159–Si11"], "bonds_to_break": ["P145–H159"]}, "outcome": "One saddle was found on the path.", "values": [{"quantity": "barrier", "definition": "The energy of the saddle less that of the adsorbed complex. The path itself starts 0.13 eV above the latter, and no barrier between those two was calculated.", "eV": {"r²SCAN+rVV10": 0.67, "HSE06-D3(BJ)": 0.83, "rev-vdW-DF2": 0.58, "RPBE": 0.49}, "agreement": "The slab's 3 methods with dispersion span 0.25 eV, or 37% of r²SCAN+rVV10's value.", "zero_point_term_to_add_eV": {"r²SCAN+rVV10": -0.13}}, {"quantity": "saddle's energy from the gas", "definition": "The energy of the saddle less that of the reactants apart. It's negative where the saddle lies below the gas's level.", "eV": {"r²SCAN+rVV10": -1.28, "HSE06-D3(BJ)": -1.31, "rev-vdW-DF2": -1.16, "RPBE": -0.28}, "agreement": "The slab's 3 methods with dispersion agree on the sign, and span 0.15 eV, or 12% of r²SCAN+rVV10's value. RPBE, without dispersion, has the same sign as r²SCAN+rVV10."}, {"quantity": "reverse barrier", "definition": "The energy of the saddle less that of the path's end.", "eV": {"r²SCAN+rVV10": 1.0, "HSE06-D3(BJ)": 1.0, "rev-vdW-DF2": 0.68, "RPBE": 0.8}, "agreement": "The slab's 3 methods with dispersion span 0.32 eV, or 32% of r²SCAN+rVV10's value.", "zero_point_term_to_add_eV": {"r²SCAN+rVV10": -0.09}}, {"quantity": "adsorption energy", "definition": "The energy of the adsorbed complex less that of the reactants apart. It's negative where the gas binds, before it reacts. Only places near the reacting sites were searched.", "eV": {"r²SCAN+rVV10": -1.95, "HSE06-D3(BJ)": -2.14, "rev-vdW-DF2": -1.74, "RPBE": -0.77}, "agreement": "The slab's 3 methods with dispersion agree on the sign, and span 0.40 eV, or 21% of r²SCAN+rVV10's value. RPBE, without dispersion, has the same sign as r²SCAN+rVV10."}, {"quantity": "reaction energy", "definition": "The energy of the path's end less that of the reactants apart. It's negative where the step releases energy. The product is the minimum in which this path ends, relaxed again from a start with unpaired spins, and may not be the lowest.", "eV": {"r²SCAN+rVV10": -2.28, "HSE06-D3(BJ)": -2.31, "rev-vdW-DF2": -1.84, "RPBE": -1.09}, "agreement": "The slab's 3 methods with dispersion agree on the sign, and span 0.47 eV, or 21% of r²SCAN+rVV10's value. RPBE, without dispersion, has the same sign as r²SCAN+rVV10."}], "rate_constants": {"about": "log₁₀ of rates in s⁻¹ over one saddle at one site, by harmonic transition-state theory. Each takes its method's energies, and r²SCAN+rVV10's quantum vibrations of the atoms that the zero-point terms cover, with those under 50 cm⁻¹ raised to that. The spread is that of the methods with dispersion. It isn't the whole error, since tunnelling, other paths, anharmonic motion and the other atoms' entropy are left out. None is given where a barrier is too low for the theory, or from a molecule that the method binds by under 3kT. They haven't been checked against measurements, and aren't rates of growth or etching.", "tables": [{"of": "From the adsorbed complex over the saddle. The molecule can desorb instead, so this doesn't rank gases by how readily they react.", "rates": [{"celsius": 400, "log10_per_second": {"r²SCAN+rVV10": 8.8, "HSE06-D3(BJ)": 7.6, "rev-vdW-DF2": 9.4, "RPBE": 10.1}, "spread_in_decades": 1.8}, {"celsius": 600, "log10_per_second": {"r²SCAN+rVV10": 9.8, "HSE06-D3(BJ)": 8.8, "rev-vdW-DF2": 10.3, "RPBE": 10.8}, "spread_in_decades": 1.5}, {"celsius": 800, "log10_per_second": {"r²SCAN+rVV10": 10.4, "HSE06-D3(BJ)": 9.6, "rev-vdW-DF2": 10.8, "RPBE": 11.2}, "spread_in_decades": 1.2}, {"celsius": 1000, "log10_per_second": {"r²SCAN+rVV10": 10.8, "HSE06-D3(BJ)": 10.2, "rev-vdW-DF2": 11.2, "RPBE": 11.6}, "spread_in_decades": 1.0}]}, {"of": "Backwards from the path's end over the saddle.", "rates": [{"celsius": 400, "log10_per_second": {"r²SCAN+rVV10": 6.1, "HSE06-D3(BJ)": 6.1, "rev-vdW-DF2": 8.5, "RPBE": 7.6}, "spread_in_decades": 2.4}, {"celsius": 600, "log10_per_second": {"r²SCAN+rVV10": 7.7, "HSE06-D3(BJ)": 7.8, "rev-vdW-DF2": 9.6, "RPBE": 8.9}, "spread_in_decades": 1.9}, {"celsius": 800, "log10_per_second": {"r²SCAN+rVV10": 8.8, "HSE06-D3(BJ)": 8.8, "rev-vdW-DF2": 10.3, "RPBE": 9.7}, "spread_in_decades": 1.5}, {"celsius": 1000, "log10_per_second": {"r²SCAN+rVV10": 9.5, "HSE06-D3(BJ)": 9.5, "rev-vdW-DF2": 10.8, "RPBE": 10.3}, "spread_in_decades": 1.3}]}]}, "notes": ["A separate search over sites and conformers found no product of this equation alone that lies more than 0.05 eV below this path's.", "In the potential, 1 of the 25 paths that were found reached the product with no saddle.", "HSE06-D3(BJ)'s values are less sure, since the program warned of the surface before the step, the saddle, the path's end and the adsorbed complex (dispersion reference change)."], "states": {"about": "All of these are r²SCAN+rVV10's, unless a key names another method. An atom's number is its place in the cell, and a bonded neighbour is any atom within about 1.3 times the sum of the covalent radii, which at a saddle can be a mere contact. Energies count from the surface before the step, with any arriving gas far away. An imaginary wavenumber is from DFT's curvature along a direction that the optimiser's model gave, so its size is a lower limit. Stiff vibrations are the harmonic ones above 1300 cm⁻¹, of the atoms around the reacting bonds alone. Bader's charges are left out where their basins were doubtful, and on a slab with covalent bonds between like atoms, where their signs can mislead. Löwdin's are on another scale, and are too positive by the electrons that their orbitals miss, as their mean shows. Atoms' moments are Hirshfeld's. A slab's gap and edges are those of the whole thin slab at its k-points, surface states and underside included, so they aren't the material's own. Those points omit Γ, so they can overstate even the slab's gap, and serve only to compare states. Where a molecule has no bound empty level, its LUMO is a state of its box. The dipole is the whole cell's, and is positive where its positive end is on top.", "in_order": [{"state": "the surface before the step", "is": "a minimum", "bonded_neighbours_Å": {"Si10": "Si22 2.33, Si26 2.33, Si9 2.34", "Si11": "Si12 2.34, Si23 2.39, Si27 2.39"}, "loewdin_charges_e": {"Si10": 0.24, "Si11": -0.12, "mean of all atoms": 0.04}, "gap_eV": {"r²SCAN+rVV10": 0.58, "HSE06-D3(BJ)": 0.96}, "band_edges_from_the_vacuum_eV": {"r²SCAN+rVV10": {"highest_filled": -5.34, "lowest_empty": -4.76}, "HSE06-D3(BJ)": {"highest_filled": -5.51, "lowest_empty": -4.55}}, "dipole_e_Å": -0.33}, {"state": "the arriving gas", "is": "a molecule of PC₄H₁₁", "lengths_Å": {"P145–H159": 1.42}, "stiff_vibrations_per_cm": [2367, 2375], "bonded_neighbours_Å": {"P145": "H160 1.42, H159 1.42, C146 1.88", "H159": "P145 1.42"}, "loewdin_charges_e": {"P145": 0.2, "H159": 0.01, "mean of all atoms": 0.03}, "homo_lumo_gap_eV": {"r²SCAN+rVV10": 5.8, "HSE06-D3(BJ)": 6.06}}, {"state": "the adsorbed complex", "is": "a minimum off the path, the lowest that was found with the gas whole, which may lie at another site", "energy_eV": -1.95, "lengths_Å": {"P145–H159": 1.41, "P145–Si11": 2.29, "P145–Si12": 3.43}, "stiff_vibrations_per_cm": [2445, 2461], "bonded_neighbours_Å": {"Si11": "P145 2.29, Si23 2.37, Si27 2.37, Si12 2.43", "Si12": "Si24 2.39, Si28 2.39, Si11 2.43", "P145": "H160 1.41, H159 1.41, C146 1.85, Si11 2.29", "H159": "P145 1.41"}, "loewdin_charges_e": {"Si11": 0.09, "Si12": -0.21, "P145": 0.61, "H159": 0.06, "mean of all atoms": 0.04}, "gap_eV": {"r²SCAN+rVV10": 0.62, "HSE06-D3(BJ)": 1.0}, "dipole_e_Å": 0.51, "other_bonds_since_the_reactants": "Si11–P145 formed"}, {"state": "the path's start", "is": "a minimum", "energy_eV": -1.82, "lengths_Å": {"P145–Si10": 2.29, "H159–Si11": 3.2, "P145–H159": 1.41}}, {"state": "the saddle", "is": "a saddle", "energy_eV": -1.28, "lengths_Å": {"P145–Si10": 2.3, "H159–Si11": 1.74, "P145–H159": 1.86}, "angles_deg": {"H159–P145–Si10": 127, "P145–H159–Si11": 158}, "imaginary_wavenumber_per_cm": 816, "stiff_vibrations_per_cm": [2388], "bonded_neighbours_Å": {"Si10": "P145 2.30, Si26 2.35, Si22 2.36, Si9 2.52", "Si11": "H159 1.74, Si23 2.36, Si27 2.36, Si12 2.41", "P145": "H160 1.42, C146 1.87, Si10 2.30", "H159": "Si11 1.74"}, "loewdin_charges_e": {"Si10": 0.1, "Si11": -0.03, "P145": 0.34, "H159": -0.01, "mean of all atoms": 0.04}, "gap_eV": {"r²SCAN+rVV10": 0.35, "HSE06-D3(BJ)": 0.69}, "dipole_e_Å": 0.23}, {"state": "the path's end", "is": "a minimum", "energy_eV": -2.28, "lengths_Å": {"P145–Si10": 2.26, "H159–Si11": 1.49, "P145–H159": 3.52}, "stiff_vibrations_per_cm": [2180, 2360], "bonded_neighbours_Å": {"Si10": "P145 2.26, Si22 2.36, Si26 2.36, Si9 2.42", "Si11": "H159 1.49, Si23 2.36, Si27 2.36, Si12 2.38", "P145": "H160 1.42, C146 1.88, Si10 2.26", "H159": "Si11 1.49"}, "loewdin_charges_e": {"Si10": 0.12, "Si11": 0.19, "P145": 0.14, "H159": -0.04, "mean of all atoms": 0.04}, "moments_muB": {"cell": 0.0, "Si12": -0.58, "Si9": 0.56}, "gap_eV": {"r²SCAN+rVV10": 0.6, "HSE06-D3(BJ)": 0.93}, "dipole_e_Å": 0.09}]}, "structures": {"about": "Positions in Å of the reacting groups and the atoms that hold them, with the vacuum along +z. The slab is periodic in its plane, so two bonded atoms may be printed a cell apart. The minima and saddles are r²SCAN+rVV10's.", "the path's start": "Si9 0.64 7.68 15.35; Si10 3.02 7.69 14.83; Si11 8.32 7.68 15.25; Si12 10.55 7.69 14.54; Si22 3.70 5.69 13.75; Si23 7.79 5.87 13.79; Si26 3.73 9.69 13.79; Si27 7.79 9.50 13.80; P145 4.18 7.31 16.77; C146 4.45 8.51 18.15; C147 5.02 7.73 19.34; H148 5.23 8.43 20.15; H149 4.31 6.98 19.71; H150 5.95 7.22 19.08; C151 5.46 9.55 17.67; H152 5.62 10.28 18.47; H153 6.42 9.10 17.42; H154 5.09 10.11 16.81; C155 3.11 9.15 18.51; H156 3.26 9.84 19.35; H157 2.71 9.73 17.67; H158 2.37 8.41 18.80; H159 5.48 6.85 16.47; H160 3.62 6.16 17.38", "the saddle": "Si9 0.75 7.68 15.40; Si10 3.23 7.70 14.94; Si11 8.22 7.66 15.10; Si12 10.58 7.68 14.61; Si22 3.72 5.72 13.75; Si23 7.75 5.81 13.72; Si26 3.72 9.68 13.76; Si27 7.74 9.54 13.74; P145 4.96 7.50 16.44; C146 4.97 8.55 17.99; C147 5.76 7.77 19.04; H148 5.87 8.39 19.94; H149 5.25 6.85 19.33; H150 6.77 7.52 18.69; C151 5.70 9.85 17.66; H152 5.74 10.48 18.55; H153 6.73 9.67 17.33; H154 5.18 10.42 16.88; C155 3.55 8.83 18.47; H156 3.59 9.42 19.39; H157 2.99 9.40 17.73; H158 3.01 7.91 18.68; H159 6.78 7.56 16.06; H160 4.77 6.20 16.97", "the path's end": "Si9 0.85 7.68 14.97; Si10 3.27 7.67 15.00; Si11 8.48 7.69 15.01; Si12 10.86 7.69 14.90; Si22 3.73 5.71 13.76; Si23 7.78 5.80 13.77; Si26 3.75 9.66 13.81; Si27 7.79 9.57 13.76; P145 4.49 7.21 16.84; C146 4.22 8.49 18.19; C147 4.59 7.79 19.51; H148 4.55 8.51 20.33; H149 3.89 6.98 19.74; H150 5.60 7.37 19.47; C151 5.20 9.63 17.94; H152 5.11 10.39 18.72; H153 6.24 9.28 17.93; H154 5.00 10.13 16.98; C155 2.79 9.01 18.27; H156 2.69 9.71 19.10; H157 2.51 9.55 17.36; H158 2.08 8.20 18.42; H159 7.95 7.69 16.40; H160 3.60 6.21 17.31"}, "notes_on_the_results": {"doubts": ["A further relaxation, which began with an unpaired electron on each lone dangling bond, lowered the path's end by 0.30 eV in r²SCAN+rVV10, and the values use that form. The way to it wasn't calculated, and any other state with two such bonds may be too high by about as much."]}, "run_times": ["relaxations with the learned potential PET-MAD and D3(BJ) (144 atoms): 34 s on 8 vCPUs (AMD EPYC).", "r²SCAN+rVV10 relaxation in our DFT code, with the learned potential PET-MAD choosing the steps, 18 runs (144 to 162 atoms): 44 to 407 s each on 16 vCPUs (AMD EPYC, Intel Xeon).", "r²SCAN+rVV10 single point in our DFT code, with a search for lower electronic states, 19 runs (144 to 160 atoms): 110 to 746 s each on 16 vCPUs (AMD EPYC, Intel Xeon).", "search for the step's paths with the learned potential PET-MAD and D3(BJ) (160 atoms): 1,221 s on 16 vCPUs (Intel Xeon).", "r²SCAN+rVV10 relaxation of a molecule in our DFT code, with the learned potential PET-MAD choosing the steps (16 atoms): 19 s on 8 vCPUs (AMD EPYC).", "r²SCAN+rVV10 single point of a molecule in our DFT code, with a search for lower electronic states (16 atoms): 26 s on 8 vCPUs (AMD EPYC).", "r²SCAN+rVV10 search for saddles and their ends in our DFT code, with the learned potential PET-MAD choosing the steps (160 atoms): 17,910 s on 16 vCPUs (Intel Xeon).", "search for the lowest product with the learned potential PET-MAD and D3(BJ) (160 atoms): 393 s on 16 vCPUs (Intel Xeon).", "rev-vdW-DF2 single point of a molecule in our DFT code, with a search for lower electronic states (16 atoms): 16 s on 8 vCPUs (AMD EPYC).", "RPBE single point of a molecule in our DFT code, with a search for lower electronic states (16 atoms): 11 s on 8 vCPUs (AMD EPYC).", "HSE06-D3(BJ) single point of a molecule in our DFT code, with a search for lower electronic states (16 atoms): 23 s on 8 vCPUs (AMD EPYC).", "rev-vdW-DF2 single point in our DFT code, with a search for lower electronic states (144 atoms): 59 s on 16 vCPUs (AMD EPYC).", "RPBE single point in our DFT code, with a search for lower electronic states (144 atoms): 51 s on 16 vCPUs (AMD EPYC).", "HSE06-D3(BJ) single point in our DFT code, with a search for lower electronic states (144 atoms): 22 s on one H200.", "rev-vdW-DF2 single points on 3 structures in our DFT code, with a search for lower electronic states (160 atoms): 1,005 s on 16 vCPUs (Intel Xeon).", "RPBE single points on 3 structures in our DFT code, with a search for lower electronic states (160 atoms): 397 s on 16 vCPUs (Intel Xeon).", "HSE06-D3(BJ) single points on 3 structures in our DFT code, with a search for lower electronic states (160 atoms): 81 s on one H100.", "r²SCAN+rVV10 force constants by finite differences in our DFT code, 4 runs (144 to 160 atoms): 567 to 5,075 s each on 16 vCPUs (AMD EPYC, Intel Xeon, Intel Xeon 6975P-C).", "r²SCAN+rVV10 force constants by finite differences in our DFT code (16 atoms): 73 s on 8 vCPUs (AMD EPYC)."]}